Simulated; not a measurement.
{"formula": "CsK2NbO4", "space_group": "I-42m", "property": "orbital make-up of the electronic states", "method": {"name": "r²SCAN, with Löwdin's projections of the states", "program": "our DFT code", "known_error": "In our tests on 61 crystals, our DFT code and VASP agreed within 0.05 eV on a centre and 1 point on a share nine times in ten, but another choice of orbitals often changes a share by 10 to 60% of itself, and typically moves a centre by 0.1 eV, or by 0.3 for an early metal's d and 0.7 for a metal's p."}, "notes": ["Our DFT code projects the states on free atoms' orbitals, made orthogonal by Löwdin's method, and our own script averages over energy, so counts and shares are approximate.", "A shell's centre is the mean energy of the middle 80% of its filled states, over all its element's atoms, and its marks are the means around their 10% and 90% points. Its count includes its share of the bonds, so a formally empty shell has one too.", "What a shell has below the lowest energy that is counted, as in the 2s bands of N, O and F, is left out, so its count can be short.", "Energies are from the valence-band top, and states are counted down to −12 eV, or −17 for Cs 5p and K 3p. A shell may have gaps between its marks, so its centre is a mean and needn't be a level. Weight in a distant band can pull a mark far out, and the centre too.", "The shares of the highest filled and the lowest empty state are means over any states that are degenerate with them. Those within 0.3 eV can differ, since a flatter band nearby can outweigh that state.", "The empty d shell of Cs isn't projected on, so the other atoms' shares take in part of that weight.", "These states are calculated without spin–orbit coupling, which would split Cs 5p.", "The remaining notes are on the crystal's structure and ground state.", "In a wide-gap oxide of Ti, V, Nb, Ta, Mo or W, the gap in r²SCAN is typically 0 to 15% below the measured edge of absorption, by our tests."], "caution": "Some of these results are doubtful; see the notes after them.", "structure": {"cell": {"a": 6.531, "c": 8.069}, "sites": [["Cs", "2a", 0, 0, 0], ["K", "4d", 0, 0.5, 0.25], ["Nb", "2b", 0, 0, 0.5], ["O", "8i", 0.1657, 0.1657, 0.3696]], "relaxed_in": "r²SCAN", "starting_structure": "a calculated one from the Alexandria database"}, "values": {"filled_shells": {"Cs 5p": {"electrons_per_atom": 5.9, "centre_eV": -6.84, "lower_mark_eV": -6.9, "upper_mark_eV": -6.8}, "K 3p": {"electrons_per_atom": 6.0, "centre_eV": -11.47, "lower_mark_eV": -11.7, "upper_mark_eV": -11.3}, "Nb 4d": {"electrons_per_atom": 2.8, "centre_eV": -2.07, "lower_mark_eV": -2.3, "upper_mark_eV": -1.9}, "O 2p": {"electrons_per_atom": 5.0, "centre_eV": -0.95, "lower_mark_eV": -2.2, "upper_mark_eV": -0.1}}, "shares_within_0.3_eV_of_the_valence_band_top_percent": {"O 2p": 97, "the rest": 3}, "shares_within_0.3_eV_of_the_conduction_band_bottom_percent": {"Nb 4d": 1, "O 2p": 1, "the rest": 98}, "shares_of_the_highest_filled_state_percent": {"O 2p": 96, "the rest": 4}, "shares_of_the_lowest_empty_state_percent": {"the rest": 100}}, "ground_state": {"method": "r²SCAN", "program": "our DFT code", "energy_above_hull_meV_per_atom": 2, "magnetic_order": "none"}, "notes_on_the_results": {"notes": ["The highest energy at which Cs 5p holds most of the states is −6.75 eV, and the next band begins 4.35 eV above that. The highest energy at which K 3p holds most of the states is −11.30 eV, and the next band begins 4.40 eV above that.", "The rest of the states lies in shells that aren't named, such as most elements' outer s, or in no orbital, as between the atoms. At the conduction-band bottom it is so large that the named shells are a poor description. Most metals' empty p shells aren't projected on, so their neighbours' counts and shares take in part of that weight."]}, "run_times": {"this_property": ["Our DFT code, r²SCAN single point with density of states (8 atoms, 6×6×6 k-mesh, 12×12×12 k-mesh for the density of states): 14 s on 16 vCPUs (AMD EPYC)."]}}